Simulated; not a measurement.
{"series": "CH3C(O)NCH* → CH3C(O)NC* + H*, on the clean faces of conductors", "what_changes": "the face", "about": "These values are gathered from the members' own records, and the series may have further members that aren't given here. A pair of members is compared in the methods that have both. The methods disagree on it if two put it in opposite orders, each by more than any stated margin, and it's otherwise too close to tell if one is within that margin. Signs are counted likewise. A percentage is null where the mean size is within the margin. Agreement between methods doesn't show that they're right.", "quantities": [{"quantity": "the reaction's energy, in eV", "methods_and_checks": ["Plane-wave PAW DFT. rev-vdW-DF2 made the structures and vibrations, from starts that learned potentials proposed, and r²SCAN+rVV10, optB88-vdW and RPBE are single points on those structures. optB88-vdW is close kin to rev-vdW-DF2, so their agreement shows little, and RPBE has no dispersion, so it binds large fragments too weakly. A star marks what is adsorbed. Each fragment is alone in its cell on a clean face, where a film that grows is crowded and rough. Energies are electronic, with no zero-point energy unless they say so. Against 9 binding energies of H, O and small molecules on Ru, Rh and Ir, derived from measurements, the mean absolute error was 0.33 eV (29% of the mean size) in rev-vdW-DF2, 0.49 (43%) in r²SCAN+rVV10, 0.33 (29%) in optB88-vdW and 0.29 (25%) in RPBE. In rev-vdW-DF2, all of them were too strong. RPBE's error is mostly that of NH₃ and two alkanes, which it binds too weakly or not at all. In rev-vdW-DF2, 7 differences between them of over 0.2 eV (0.61 on average) were 25% off, and 100% had the right sign. So rev-vdW-DF2 missed our pass mark (0.2 eV and 25%, with differences under 50% off and 85% right in sign). Trends between faces are barely tested. No measured case had a halogen, a precursor or a large ligand, or was on Mo or a compound."], "members": [{"member": "Co(0001)", "rev-vdW-DF2": -0.28, "r²SCAN+rVV10": -0.13, "optB88-vdW": -0.29, "RPBE": -0.44}, {"member": "Cu(111)", "rev-vdW-DF2": 0.05, "r²SCAN+rVV10": 0.04, "optB88-vdW": 0.07, "RPBE": -0.13}, {"member": "Ir(111)", "rev-vdW-DF2": -0.26, "r²SCAN+rVV10": -0.27, "optB88-vdW": -0.28, "RPBE": -0.44}, {"member": "Rh(111)", "rev-vdW-DF2": -0.34, "r²SCAN+rVV10": -0.38, "optB88-vdW": -0.32, "RPBE": -0.51}, {"member": "Ru(0001)", "rev-vdW-DF2": -0.27, "r²SCAN+rVV10": -0.36, "optB88-vdW": -0.25, "RPBE": -0.44}, {"member": "Ru(10-15)", "rev-vdW-DF2": -0.47, "r²SCAN+rVV10": -0.6, "optB88-vdW": -0.38, "RPBE": -0.31}], "agreement": {"margin": 0.05, "all methods but RPBE": {"on_each_member's_sign": {"agree": 5, "disagree": 0, "too_close_to_tell": 1}, "on_each_pair's_order": {"agree": 9, "disagree": 0, "too_close_to_tell": 6}}, "all methods": {"on_each_member's_sign": {"agree": 5, "disagree": 1}, "on_each_pair's_order": {"agree": 5, "disagree": 4, "too_close_to_tell": 6}}, "r²SCAN+rVV10 against rev-vdW-DF2": {"on_each_member's_sign": {"agree": 5, "disagree": 0, "too_close_to_tell": 1}, "on_each_pair's_order": {"agree": 11, "disagree": 0, "too_close_to_tell": 4}, "mean_difference": -0.0217, "mean_absolute_difference_as_percent_of_the_mean_size": 25.7, "mean_absolute_difference_in_changes_between_members_as_percent_of_their_mean_size": 58.6}, "optB88-vdW against rev-vdW-DF2": {"on_each_member's_sign": {"agree": 5, "disagree": 0, "too_close_to_tell": 1}, "on_each_pair's_order": {"agree": 10, "disagree": 0, "too_close_to_tell": 5}, "mean_difference": 0.02, "mean_absolute_difference_as_percent_of_the_mean_size": 10.8, "mean_absolute_difference_in_changes_between_members_as_percent_of_their_mean_size": 22.5}, "RPBE against rev-vdW-DF2": {"on_each_member's_sign": {"agree": 5, "disagree": 0, "too_close_to_tell": 1}, "on_each_pair's_order": {"agree": 8, "disagree": 4, "too_close_to_tell": 3}, "mean_difference": -0.117, "mean_absolute_difference_as_percent_of_the_mean_size": 61.1, "mean_absolute_difference_in_changes_between_members_as_percent_of_their_mean_size": 61.8}}}, {"quantity": "the barrier, as the rise from the reactants to the highest of them, the top and the products, in eV", "methods_and_checks": ["Plane-wave PAW DFT. rev-vdW-DF2 made the structures and vibrations, from starts that learned potentials proposed, and r²SCAN+rVV10, optB88-vdW and RPBE are single points on those structures. optB88-vdW is close kin to rev-vdW-DF2, so their agreement shows little, and RPBE has no dispersion, so it binds large fragments too weakly. A star marks what is adsorbed. Each fragment is alone in its cell on a clean face, where a film that grows is crowded and rough. Energies are electronic, with no zero-point energy unless they say so. Against 15 barriers of small molecules on Ru, Rh, Ir and NiAl, derived from measurements (three are those of functionals that match molecular beams, one of them RPBE), the mean absolute error was 0.41 eV (46% of the mean size) in rev-vdW-DF2, 0.50 (55%) in r²SCAN+rVV10, 0.35 (39%) in optB88-vdW and 0.16 (18%) in RPBE. On average rev-vdW-DF2 put the 7 from the gas 0.56 eV (77%) too low, the 5 splittings on the surface 0.29 eV (31%) too low and the 3 recombinations 0.28 eV (22%) too high. In rev-vdW-DF2, 29 differences between them of over 0.2 eV (0.87 on average) were 58% off, and 86% had the right sign. So rev-vdW-DF2 missed our pass mark (0.2 eV and 25%, with differences under 50% off and 85% right in sign). RPBE met it. Trends between faces are barely tested. No measured case had a halogen, a precursor or a large ligand, or was on Mo or a silicide."], "members": [{"member": "Co(0001)", "rev-vdW-DF2": 0.42, "r²SCAN+rVV10": 0.6, "optB88-vdW": 0.43, "RPBE": 0.27}, {"member": "Cu(111)", "rev-vdW-DF2": 0.82, "r²SCAN+rVV10": 0.87, "optB88-vdW": 0.86, "RPBE": 0.65}, {"member": "Ir(111)", "note": "On the lowest proposed path DFT found no saddle, and its start relaxed straight to the products. ", "r²SCAN+rVV10": 0.59, "optB88-vdW": 0.54, "RPBE": 0.33}, {"member": "Rh(111)", "note": "On a rigid slab the saddle has no imaginary mode, so its lowest one is left out of the rates.", "rev-vdW-DF2": 0.48, "r²SCAN+rVV10": 0.5, "optB88-vdW": 0.48, "RPBE": 0.26}, {"member": "Ru(0001)", "RPBE": 0.38}, {"member": "Ru(10-15)", "rev-vdW-DF2": 0.42, "r²SCAN+rVV10": 0.38, "optB88-vdW": 0.49, "RPBE": 0.45}]}]}